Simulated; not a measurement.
{"formula": "Ti2TaRh", "space_group": "P4/mmm", "property": "electric field gradients and quadrupole couplings", "method": {"name": "r²SCAN", "program": "dft", "known_error": "In our tests on 74 crystals, 83 quadrupole couplings of various elements lay typically 10% from the measured ones, and within 25% four times in five, though small ones can be far off."}, "notes": ["The gradients are for atoms at rest. Vzz is the tensor's principal value of largest size. A coupling is the size of eQVzz/h, for the isotope's tabulated quadrupole moment Q (Stone, IAEA, INDC(NDS)-0833, 2021).", "Spin–orbit coupling is left out, which can move the gradients at and beside Ta. In our tests it moved some heavy elements' by next to nothing, and Bi's in Bi₂Se₃ by over half."], "caution": "Some of these results are doubtful; see the notes after them.", "structure": {"cell": {"a": 3.094, "c": 6.684}, "sites": [["Ti", "2g", 0, 0, 0.2664], ["Ta", "1c", 0.5, 0.5, 0], ["Rh", "1d", 0.5, 0.5, 0.5]], "relaxed_in": "r²SCAN", "starting_structure": "a calculated one from the Alexandria database"}, "values": {"sites": {"Ti": {"Vzz_1e21_V_per_m2": 0.22, "asymmetry": 0.0, "Vzz_axis": "along c", "isotope": "49Ti", "quadrupole_coupling_size_MHz": 1.3, "highest_NQR_line_MHz": 0.28}, "Ta": {"Vzz_1e21_V_per_m2": 24.2, "asymmetry": 0.0, "isotope": "181Ta", "quadrupole_coupling_size_MHz": 1857, "highest_NQR_line_MHz": 398}, "Rh": {"Vzz_1e21_V_per_m2": -5.12, "asymmetry": 0.0}}}, "ground_state": {"method": "r²SCAN", "program": "dft", "energy_above_hull_meV_per_atom": 43, "magnetic_order": "none"}, "notes_on_the_results": {"notes": ["At Ta and Rh, a coarser mesh of k-points may change the gradient by up to a quarter, or by 0.04 × 10²¹ V/m² where it is small."]}, "run_times": {"this_property": ["r²SCAN single point with electric field gradients (4 atoms, 15,552 k-points): 20 s on 16 vCPUs (AMD EPYC).", "r²SCAN single point with electric field gradients (4 atoms, 6,084 k-points): 26 s on 4 vCPUs (AMD EPYC).", "Together these used 7.1 vCPU-minutes."]}}